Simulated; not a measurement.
{"series": "The resistance of grain boundaries in TaN (WC type): twins by 180° about the boundary's normal", "what_changes": "the plane. A member keeps its usual name, which may be another description of the same boundary.", "about": "These values are gathered from the members' own records, and the series may have further members that aren't given here. A pair of members is compared in the methods that have both. The methods disagree on it if two put it in opposite orders, each by more than any stated margin, and it's otherwise too close to tell if one is within that margin. Signs are counted likewise. A percentage is null where the mean size is within the margin. Agreement between methods doesn't show that they're right.", "quantities": [{"quantity": "the specific resistance at 300 K, in fΩ m²", "methods_and_checks": [{"for": ["(0001) twin boundary", "(10-11) twin boundary", "(10-12) twin boundary", "(10-13) twin boundary", "(11-20) twin boundary", "(11-21) twin boundary", "(11-22) twin boundary", "(20-21) twin boundary", "(20-23) twin boundary", "(30-31) twin boundary", "Σ13 (31-40) twin boundary", "Σ7 (21-30) twin boundary"], "about": "Landauer transmission from plane-wave DFT, in r²SCAN, PBEsol, LAK (the meta-GGA of Lebeda, Aschebrock and Kümmel) and PBEsol+SOC (with spin–orbit coupling), across one flat, ordered boundary that r²SCAN relaxed from potentials' proposals. The resistance leaves out the perfect crystals' ballistic one. We found no usable measurement of the resistance of a boundary or fault in such a compound. On elemental metals' clean boundaries this method missed its lab check, as in earlier studies, since real polycrystals resisted up to several times as much."}, {"for": ["(10-14) twin boundary", "(11-24) twin boundary", "(21-31) twin boundary", "(21-32) twin boundary", "(21-33) twin boundary", "(22-41) twin boundary", "(30-34) twin boundary", "(31-41) twin boundary", "(31-42) twin boundary", "(31-43) twin boundary", "(31-44) twin boundary", "(32-51) twin boundary", "(32-52) twin boundary", "(32-53) twin boundary", "(33-64) twin boundary", "(40-41) twin boundary", "(40-43) twin boundary", "(41-51) twin boundary", "(41-52) twin boundary", "(41-53) twin boundary", "(41-54) twin boundary", "(42-61) twin boundary", "(42-63) twin boundary", "(43-71) twin boundary", "(43-73) twin boundary", "Σ19 (32-50) twin boundary", "Σ37 (43-70) twin boundary", "Σ7 (41-50) twin boundary"], "about": "Landauer transmission from plane-wave DFT, in r²SCAN, PBEsol and LAK (the meta-GGA of Lebeda, Aschebrock and Kümmel), across one flat, ordered boundary that r²SCAN relaxed from potentials' proposals. The resistance leaves out the perfect crystals' ballistic one. We found no usable measurement of the resistance of a boundary or fault in such a compound. On elemental metals' clean boundaries this method missed its lab check, as in earlier studies, since real polycrystals resisted up to several times as much."}, {"for": ["(11-23) twin boundary", "(21-34) twin boundary", "(22-43) twin boundary", "(30-32) twin boundary", "(32-54) twin boundary", "(33-61) twin boundary", "(33-62) twin boundary", "(43-74) twin boundary", "(44-81) twin boundary", "(44-83) twin boundary"], "about": "Landauer transmission from plane-wave DFT, in r²SCAN, PBEsol and LDA, across one flat, ordered boundary that r²SCAN relaxed from potentials' proposals. The resistance leaves out the perfect crystals' ballistic one. We found no usable measurement of the resistance of a boundary or fault in such a compound. On elemental metals' clean boundaries this method missed its lab check, as in earlier studies, since real polycrystals resisted up to several times as much."}], "members": [{"member": "(0001) twin boundary", "note": "In r²SCAN, PBEsol, LAK and PBEsol+SOC: a crystal has few channels. In r²SCAN, LAK and PBEsol+SOC: the program warned of cutoff below recommended.", "r²SCAN": 101.0, "PBEsol": 77.9, "LAK": 134.0, "PBEsol+SOC": 144.0}, {"member": "(10-11) twin boundary", "note": "In r²SCAN, PBEsol, LAK and PBEsol+SOC: a crystal has few channels. In PBEsol+SOC: the program warned of cutoff below recommended.", "r²SCAN": 59.9, "PBEsol": 35.2, "LAK": 74.3, "PBEsol+SOC": 118.0}, {"member": "(10-12) twin boundary", "note": "In r²SCAN, PBEsol, LAK and PBEsol+SOC: a crystal has few channels. In LAK and PBEsol+SOC: a crystal's potential in the slab strays from its bulk's by over 0.15 eV somewhere, so the slab may be too short. In PBEsol+SOC: the program warned of cutoff below recommended.", "r²SCAN": 148.0, "PBEsol": 195.0, "LAK": 137.0, "PBEsol+SOC": 384.0}, {"member": "(10-13) twin boundary", "note": "In r²SCAN, PBEsol, LAK and PBEsol+SOC: a crystal has few channels. In PBEsol+SOC: a crystal's potential in the slab strays from its bulk's by over 0.15 eV somewhere, so the slab may be too short. In PBEsol+SOC: the program warned of cutoff below recommended.", "r²SCAN": 90.7, "PBEsol": 45.6, "LAK": 106.0, "PBEsol+SOC": 187.0}, {"member": "(10-14) twin boundary", "note": "Few or none of the search's random starts led straight to this form, so a lower one may well exist. In r²SCAN, PBEsol and LAK: a crystal has few channels. In LAK: a crystal's potential in the slab strays from its bulk's by over 0.15 eV somewhere, so the slab may be too short.", "r²SCAN": 292.0, "PBEsol": 230.0, "LAK": 348.0}, {"member": "(11-20) twin boundary", "note": "In r²SCAN, PBEsol, LAK and PBEsol+SOC: a crystal has few channels. In PBEsol+SOC: the program warned of cutoff below recommended.", "r²SCAN": 228.0, "PBEsol": 111.0, "LAK": 312.0, "PBEsol+SOC": 321.0}, {"member": "(11-21) twin boundary", "note": "In r²SCAN, PBEsol, LAK and PBEsol+SOC: a crystal has few channels. In PBEsol+SOC: the program warned of cutoff below recommended.", "r²SCAN": 38.7, "PBEsol": 45.7, "LAK": 41.1, "PBEsol+SOC": 272.0}, {"member": "(11-22) twin boundary", "note": "In r²SCAN, PBEsol, LAK and PBEsol+SOC: a crystal has few channels. In PBEsol+SOC: the program warned of cutoff below recommended.", "r²SCAN": 46.0, "PBEsol": 29.4, "LAK": 66.2, "PBEsol+SOC": 151.0}, {"member": "(11-23) twin boundary", "note": "In r²SCAN, PBEsol and LDA: a crystal has few channels. In LDA: the program warned of lost moment.", "r²SCAN": 52.2, "PBEsol": 28.8, "LDA": 26.9}, {"member": "(11-24) twin boundary", "note": "In r²SCAN, PBEsol and LAK: a crystal has few channels. ", "r²SCAN": 557.0, "PBEsol": 162.0, "LAK": 1310.0}, {"member": "(20-21) twin boundary", "note": "Few or none of the search's random starts led straight to this form, so a lower one may well exist. In r²SCAN, PBEsol, LAK and PBEsol+SOC: a crystal has few channels. In PBEsol+SOC: the program warned of cutoff below recommended.", "r²SCAN": 85.0, "PBEsol": 52.6, "LAK": 105.0, "PBEsol+SOC": 121.0}, {"member": "(20-23) twin boundary", "note": "Few or none of the search's random starts led straight to this form, so a lower one may well exist. In r²SCAN, PBEsol, LAK and PBEsol+SOC: a crystal has few channels. In PBEsol+SOC: a crystal's potential in the slab strays from its bulk's by over 0.15 eV somewhere, so the slab may be too short. In PBEsol+SOC: the program warned of cutoff below recommended. In the transmission's longer slab r²SCAN leaves a force of 0.13 eV/Å on a relaxed atom.", "r²SCAN": 98.0, "PBEsol": 125.0, "LAK": 86.6, "PBEsol+SOC": 258.0}, {"member": "(21-31) twin boundary", "note": "In r²SCAN, PBEsol and LAK: a crystal has few channels. ", "r²SCAN": 47.9, "PBEsol": 31.2, "LAK": 60.5}, {"member": "(21-32) twin boundary", "note": "In r²SCAN, PBEsol and LAK: a crystal has few channels. ", "r²SCAN": 121.0, "PBEsol": 69.2, "LAK": 140.0}, {"member": "(21-33) twin boundary", "note": "Few or none of the search's random starts led straight to this form, so a lower one may well exist. In r²SCAN, PBEsol and LAK: a crystal has few channels. ", "r²SCAN": 74.9, "PBEsol": 51.2, "LAK": 87.0}, {"member": "(21-34) twin boundary", "note": "Few or none of the search's random starts led straight to this form, so a lower one may well exist. In r²SCAN, PBEsol and LDA: a crystal has few channels. In LDA: the program warned of lost moment.", "r²SCAN": 122.0, "PBEsol": 85.6, "LDA": 91.0}, {"member": "(22-41) twin boundary", "note": "In r²SCAN, PBEsol and LAK: a crystal has few channels. ", "r²SCAN": 61.0, "PBEsol": 59.1, "LAK": 70.6}, {"member": "(22-43) twin boundary", "note": "In r²SCAN, PBEsol and LDA: a crystal has few channels. In PBEsol and LDA: the program warned of lost moment.", "r²SCAN": 227.0, "PBEsol": 81.0, "LDA": 67.5}, {"member": "(30-31) twin boundary", "note": "In r²SCAN, PBEsol, LAK and PBEsol+SOC: a crystal has few channels. In PBEsol+SOC: the program warned of cutoff below recommended.", "r²SCAN": 75.9, "PBEsol": 99.0, "LAK": 91.4, "PBEsol+SOC": 192.0}, {"member": "(30-32) twin boundary", "note": "Few or none of the search's random starts led straight to this form, so a lower one may well exist. In r²SCAN, PBEsol and LDA: a crystal has few channels. In PBEsol and LDA: the program warned of lost moment.", "r²SCAN": 120.0, "PBEsol": 93.9, "LDA": 87.7}, {"member": "(30-34) twin boundary", "note": "Few or none of the search's random starts led straight to this form, so a lower one may well exist. In r²SCAN, PBEsol and LAK: a crystal has few channels. ", "r²SCAN": 117.0, "PBEsol": 106.0, "LAK": 152.0}, {"member": "(31-41) twin boundary", "note": "In r²SCAN, PBEsol and LAK: a crystal has few channels. ", "r²SCAN": 48.9, "PBEsol": 40.6, "LAK": 47.6}, {"member": "(31-42) twin boundary", "note": "Few or none of the search's random starts led straight to this form, so a lower one may well exist. In r²SCAN, PBEsol and LAK: a crystal has few channels. ", "r²SCAN": 115.0, "PBEsol": 58.5, "LAK": 152.0}, {"member": "(31-43) twin boundary", "note": "Few or none of the search's random starts led straight to this form, so a lower one may well exist. In r²SCAN, PBEsol and LAK: a crystal has few channels. ", "r²SCAN": 82.9, "PBEsol": 70.3, "LAK": 90.1}, {"member": "(31-44) twin boundary", "note": "Few or none of the search's random starts led straight to this form, so a lower one may well exist. In r²SCAN, PBEsol and LAK: a crystal has few channels. ", "r²SCAN": 120.0, "PBEsol": 57.1, "LAK": 200.0}, {"member": "(32-51) twin boundary", "note": "In r²SCAN, PBEsol and LAK: a crystal has few channels. ", "r²SCAN": 147.0, "PBEsol": 94.3, "LAK": 169.0}, {"member": "(32-52) twin boundary", "note": "In r²SCAN, PBEsol and LAK: a crystal has few channels. ", "r²SCAN": 30.4, "PBEsol": 25.6, "LAK": 39.3}, {"member": "(32-53) twin boundary", "note": "Few or none of the search's random starts led straight to this form, so a lower one may well exist. In r²SCAN, PBEsol and LAK: a crystal has few channels. ", "r²SCAN": 44.9, "PBEsol": 43.2, "LAK": 41.0}, {"member": "(32-54) twin boundary", "note": "In r²SCAN, PBEsol and LDA: a crystal has few channels. In PBEsol and LDA: the program warned of lost moment.", "r²SCAN": 35.8, "PBEsol": 31.9, "LDA": 32.5}, {"member": "(33-61) twin boundary", "note": "In r²SCAN, PBEsol and LDA: a crystal has few channels. In LDA: the program warned of lost moment.", "r²SCAN": 170.0, "PBEsol": 74.3, "LDA": 69.0}, {"member": "(33-62) twin boundary", "note": "In r²SCAN, PBEsol and LDA: a crystal has few channels. In LDA: the program warned of lost moment.", "r²SCAN": 50.9, "PBEsol": 42.0, "LDA": 41.3}, {"member": "(33-64) twin boundary", "note": "Few or none of the search's random starts led straight to this form, so a lower one may well exist. In r²SCAN, PBEsol and LAK: a crystal has few channels. ", "r²SCAN": 107.0, "PBEsol": 52.4, "LAK": 157.0}, {"member": "(40-41) twin boundary", "note": "Few or none of the search's random starts led straight to this form, so a lower one may well exist. In r²SCAN, PBEsol and LAK: a crystal has few channels. In the transmission's longer slab r²SCAN leaves a force of 0.10 eV/Å on a relaxed atom.", "r²SCAN": 67.1, "PBEsol": 65.1, "LAK": 97.8}, {"member": "(40-43) twin boundary", "note": "Few or none of the search's random starts led straight to this form, so a lower one may well exist. In r²SCAN, PBEsol and LAK: a crystal has few channels. ", "r²SCAN": 96.8, "PBEsol": 70.3, "LAK": 128.0}, {"member": "(41-51) twin boundary", "note": "Few or none of the search's random starts led straight to this form, so a lower one may well exist. In r²SCAN, PBEsol and LAK: a crystal has few channels. ", "r²SCAN": 136.0, "PBEsol": 79.5, "LAK": 175.0}, {"member": "(41-52) twin boundary", "note": "Few or none of the search's random starts led straight to this form, so a lower one may well exist. In r²SCAN, PBEsol and LAK: a crystal has few channels. ", "r²SCAN": 91.5, "PBEsol": 60.9, "LAK": 102.0}, {"member": "(41-53) twin boundary", "note": "Few or none of the search's random starts led straight to this form, so a lower one may well exist. In r²SCAN, PBEsol and LAK: a crystal has few channels. ", "r²SCAN": 38.7, "PBEsol": 32.6, "LAK": 54.4}, {"member": "(41-54) twin boundary", "note": "Few or none of the search's random starts led straight to this form, so a lower one may well exist. In r²SCAN, PBEsol and LAK: a crystal has few channels. ", "r²SCAN": 67.0, "PBEsol": 46.8, "LAK": 73.7}, {"member": "(42-61) twin boundary", "note": "In r²SCAN, PBEsol and LAK: a crystal has few channels. ", "r²SCAN": 133.0, "PBEsol": 60.7, "LAK": 165.0}, {"member": "(42-63) twin boundary", "note": "Few or none of the search's random starts led straight to this form, so a lower one may well exist. In r²SCAN, PBEsol and LAK: a crystal has few channels. ", "r²SCAN": 142.0, "PBEsol": 103.0, "LAK": 188.0}, {"member": "(43-71) twin boundary", "note": "Few or none of the search's random starts led straight to this form, so a lower one may well exist. In r²SCAN, PBEsol and LAK: a crystal has few channels. ", "r²SCAN": 158.0, "PBEsol": 117.0, "LAK": 201.0}, {"member": "(43-73) twin boundary", "note": "In r²SCAN, PBEsol and LAK: a crystal has few channels. ", "r²SCAN": 59.5, "PBEsol": 37.7, "LAK": 71.2}, {"member": "(43-74) twin boundary", "note": "Few or none of the search's random starts led straight to this form, so a lower one may well exist. In r²SCAN, PBEsol and LDA: a crystal has few channels. In PBEsol and LDA: the program warned of lost moment.", "r²SCAN": 69.6, "PBEsol": 24.7, "LDA": 23.3}, {"member": "(44-81) twin boundary", "note": "Few or none of the search's random starts led straight to this form, so a lower one may well exist. In r²SCAN, PBEsol and LDA: a crystal has few channels. ", "r²SCAN": 111.0, "PBEsol": 63.9, "LDA": 61.2}, {"member": "(44-83) twin boundary", "note": "Few or none of the search's random starts led straight to this form, so a lower one may well exist. In r²SCAN, PBEsol and LDA: a crystal has few channels. In PBEsol and LDA: the program warned of lost moment.", "r²SCAN": 73.0, "PBEsol": 39.8, "LDA": 37.9}, {"member": "Σ13 (31-40) twin boundary", "note": "Few or none of the search's random starts led straight to this form, so a lower one may well exist. In r²SCAN, PBEsol, LAK and PBEsol+SOC: a crystal has few channels. In PBEsol+SOC: the program warned of short lead. In PBEsol+SOC: the program warned of cutoff below recommended.", "r²SCAN": 905.0, "PBEsol": 549.0, "LAK": 1510.0, "PBEsol+SOC": 874.0}, {"member": "Σ19 (32-50) twin boundary", "note": "Few or none of the search's random starts led straight to this form, so a lower one may well exist. In r²SCAN, PBEsol and LAK: a crystal has few channels. ", "r²SCAN": 979.0, "PBEsol": 308.0, "LAK": 2030.0}, {"member": "Σ37 (43-70) twin boundary", "note": "In r²SCAN, PBEsol and LAK: a crystal has few channels. ", "r²SCAN": 348.0, "PBEsol": 125.0, "LAK": 835.0}, {"member": "Σ7 (21-30) twin boundary", "note": "Its disturbed atoms lie in separate layers, or spread over more than 9 Å, so it may include a fault beside the named boundary, and its values are those of the whole. Few or none of the search's random starts led straight to this form, so a lower one may well exist. In r²SCAN, PBEsol, LAK and PBEsol+SOC: a crystal has few channels. In PBEsol+SOC: the program warned of cutoff below recommended.", "r²SCAN": 355.0, "PBEsol": 126.0, "LAK": 872.0, "PBEsol+SOC": 178.0}, {"member": "Σ7 (41-50) twin boundary", "note": "Few or none of the search's random starts led straight to this form, so a lower one may well exist. In r²SCAN, PBEsol and LAK: a crystal has few channels. ", "r²SCAN": 118.0, "PBEsol": 94.0, "LAK": 162.0}], "agreement": {"margin": 0.02, "all methods": {"on_each_member's_sign": {"agree": 50, "disagree": 0}, "on_each_pair's_order": {"agree": 976, "disagree": 245, "too_close_to_tell": 4}}, "PBEsol against r²SCAN": {"on_each_member's_sign": {"agree": 50, "disagree": 0}, "on_each_pair's_order": {"agree": 1031, "disagree": 190, "too_close_to_tell": 4}, "mean_difference": -65.1, "mean_absolute_difference_as_percent_of_the_mean_size": 45.2, "mean_absolute_difference_in_changes_between_members_as_percent_of_their_mean_size": 64.5}, "LAK against r²SCAN": {"on_each_member's_sign": {"agree": 40, "disagree": 0}, "on_each_pair's_order": {"agree": 732, "disagree": 46, "too_close_to_tell": 2}, "mean_difference": 106.0, "mean_absolute_difference_as_percent_of_the_mean_size": 64.9, "mean_absolute_difference_in_changes_between_members_as_percent_of_their_mean_size": 101.9}, "PBEsol+SOC against r²SCAN": {"on_each_member's_sign": {"agree": 12, "disagree": 0}, "on_each_pair's_order": {"agree": 44, "disagree": 22}, "mean_difference": 80.7, "mean_absolute_difference_as_percent_of_the_mean_size": 62.1, "mean_absolute_difference_in_changes_between_members_as_percent_of_their_mean_size": 59.7}, "LDA against r²SCAN": {"on_each_member's_sign": {"agree": 10, "disagree": 0}, "on_each_pair's_order": {"agree": 34, "disagree": 11}, "mean_difference": -49.3, "mean_absolute_difference_as_percent_of_the_mean_size": 47.8, "mean_absolute_difference_in_changes_between_members_as_percent_of_their_mean_size": 71.7}}}]}